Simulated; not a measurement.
{"formula": "Mg2ZnIn", "space_group": "Pmmm", "property": "electric field gradients and quadrupole couplings", "method": {"name": "r²SCAN", "program": "dft", "known_error": "In our tests on 74 crystals, 83 quadrupole couplings of various elements lay typically 10% from the measured ones, and within 25% four times in five, though small ones can be far off."}, "notes": ["The gradients are for atoms at rest. Vzz is the tensor's principal value of largest size. A coupling is the size of eQVzz/h, for the isotope's tabulated quadrupole moment Q (Stone, IAEA, INDC(NDS)-0833, 2021).", "Spin–orbit coupling is left out, which can move the gradients at and beside In. In our tests it moved some heavy elements' by next to nothing, and Bi's in Bi₂Se₃ by over half."], "caution": "Some of these results are doubtful; see the notes after them.", "structure": {"cell": {"a": 3.12, "b": 4.127, "c": 6.249}, "sites": [["Mg", "2q", 0, 0, 0.2342], ["Zn", "1f", 0.5, 0.5, 0], ["In", "1h", 0.5, 0.5, 0.5]], "relaxed_in": "r²SCAN", "starting_structure": "a calculated one from the Alexandria database"}, "values": {"sites": {"Mg": {"Vzz_1e21_V_per_m2": 0.17, "asymmetry": 0.0, "isotope": "25Mg", "quadrupole_coupling_size_MHz": 0.827, "highest_NQR_line_MHz": 0.248}, "Zn": {"Vzz_1e21_V_per_m2": -0.71, "asymmetry": 0.74, "isotope": "67Zn", "quadrupole_coupling_size_MHz": 2.1, "highest_NQR_line_MHz": 0.58}, "In": {"Vzz_1e21_V_per_m2": -2.92, "asymmetry": 0.54, "Vzz_axis": "along b", "isotope": "115In", "quadrupole_coupling_size_MHz": 54.5, "highest_NQR_line_MHz": 8.87}}}, "ground_state": {"method": "r²SCAN", "program": "dft", "energy_above_hull_meV_per_atom": 75, "magnetic_order": "none"}, "notes_on_the_results": {"notes": ["By Löwdin's projections, In's p orbital along the axis of Vzz holds 1.15 electrons, and the two across it 1.02 each on average. These counts move charge from anions to cations, so they compare only between sites with like neighbours, and to about 0.03 electron. In our tests an imbalance of under 0.2 electron followed the gradient poorly.", "At Mg and Zn, a coarser mesh of k-points may change the gradient by up to a quarter, or by 0.04 × 10²¹ V/m² where it is small.", "The remaining notes are on the crystal's structure and ground state.", "The crystal's relaxation began in space group P2/m with 4 atoms in the primitive cell, and ended within 0.03 Å of the higher symmetry of space group Pmmm.", "Started from a learned potential's guess instead, DFT relaxes the crystal into another form, with space group P4/mmm and 20.13 Å³ per atom, which is 20 meV per atom lower.", "Another structure of this formula, one from Alexandria in space group P4/mmm, lies 19 meV per atom below the crystal."]}, "run_times": {"this_property": ["r²SCAN single point with electric field gradients, 2 runs (4 atoms): 8 s (4,788 k-points) and 30 s (12,350 k-points) on 16 vCPUs (Intel Xeon).", "r²SCAN single point (4 atoms, 2,640 k-points): 26 s on 4 vCPUs (Intel Xeon).", "Together these used 12 vCPU-minutes."]}}